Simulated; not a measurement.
{"formula": "MnTi3V2(PO4)6", "space_group": "R3", "property": "magnetic ground state among collinear orders", "method": {"name": "r²SCAN+U (U = 1.7 eV on Mn, 1.4 eV on Ti and 1 eV on V)", "program": "dft", "known_error": "On oxides and halides with a U in our tests, it told rightly whether a magnet has a net moment or is an antiferromagnet in 158 of 184, missed measured ordered moments by 0.3 μB on average, and gave an order to 10 of 11 that really have none. Its competing phases and elements may have used one too. Put on one zero, their energies agreed within 0.13 meV per atom in nine of ten, but about one magnetic run in fifty ended in another state."}, "notes": ["The moments are spins alone, and a site's is that within a sphere whose radius is about 0.4 of its atom's shortest bond.", "A label such as Ti3 counts that element's sites, in the structure's order.", "In our tests on oxides, the gap in r²SCAN with a U missed measured ones by 0.5 eV on average, and was about as often too wide as too narrow."], "caution": "Some of these results are doubtful; see the notes after them.", "structure": {"cell": {"a": 8.615, "c": 20.66}, "sites": [["Mn", "3a", 0, 0, -0.0012], ["Ti", "3a", 0, 0, 0.2091], ["Ti", "3a", 0, 0, 0.5015], ["Ti", "3a", 0, 0, 0.7125], ["V", "3a", 0, 0, 0.357], ["V", "3a", 0, 0, 0.8561], ["P", "9b", 0.0355, 0.3679, 0.7703], ["P", "9b", 0.0438, 0.6725, 0.2717], ["O", "9b", 0.0028, 0.1892, 0.163], ["O", "9b", -0.001, 0.8083, 0.6666], ["O", "9b", 0.0206, 0.1819, 0.78], ["O", "9b", 0.0181, 0.8375, 0.279], ["O", "9b", 0.1185, 0.4544, 0.7079], ["O", "9b", 0.1624, 0.6963, 0.5918], ["O", "9b", 0.1687, 0.7034, 0.2143], ["O", "9b", 0.1608, 0.4928, 0.1032]], "relaxed_in": "r²SCAN+U (U = 1.7 eV on Mn, 1.4 eV on Ti and 1 eV on V)", "starting_structure": "a calculated one from the Materials Project"}, "values": {"magnetic_order": "ferrimagnetic", "kind_of_order_is_decided_in_this_method": false, "net_moment_μB_per_formula_unit": 1.0, "magnetisation_T": 0.026, "site_moments_μB": {"Mn": -4.13, "Ti3": 0.07, "V1": 2.32, "V2": 2.25}, "list_of_orders": [{"order": "spins opposed in all of the Mn–V2 pairs at 2.98 Å, none of the Mn–V1 pairs at 5.00 Å and none of the V1–V2 pairs at 6.03 Å", "energy_meV_per_magnetic_atom": -9.2}, {"order": "spins opposed in all of the Mn–V2 pairs at 2.98 Å, 2/3 of the Mn–V1 pairs at 5.00 Å and 1/3 of the V1–V2 pairs at 6.03 Å", "energy_meV_per_magnetic_atom": -9.0}, {"order": "spins opposed in all of the Mn–V2 pairs at 2.98 Å, all of the Mn–V1 pairs at 5.00 Å and all of the V1–V2 pairs at 6.03 Å", "energy_meV_per_magnetic_atom": -9.0}, {"order": "the ground state's order (spins opposed in all of the Mn–V2 pairs at 2.98 Å, all of the Mn–V1 pairs at 5.00 Å and none of the V1–V2 pairs at 6.03 Å)", "energy_meV_per_magnetic_atom": -8.8}, {"order": "parallel spins", "energy_meV_per_magnetic_atom": 0}]}, "ground_state": {"method": "r²SCAN+U", "program": "dft", "energy_above_hull_meV_per_atom": 28}, "notes_on_the_results": {"notes": ["By their coarse meshes of k-points, the list's energies can be several meV off.", "The magnetic order is undecided, since the lowest states are too close to rank with confidence. One of them has opposed spins and no net moment, and the values are for another. Spins are opposed in all of the Mn–V2 pairs at 2.95 Å.", "No state is clearly lower than this one, of those found from 16 collinear starts. The list's distances and energies, per Mn or V atom, are from rougher runs with fewer k-points, on the structure relaxed from parallel spins. With the two compared states relaxed and with the full k-points, this state lies 9.7 meV per Mn or V atom below parallel spins. The gap depends on the order: in r²SCAN+U and on the same k-points, another state, with opposed spins and no net moment, has a gap that is 0.05 eV wider. The list leaves out further states, from −8.9 up."]}}